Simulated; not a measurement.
{"formula": "MgSi0.75Ge0.25P2", "space_group": "I-42d", "property": "random alloy", "of": {"alloy": "MgSi1-xGexP2", "x": 0.25}, "method": {"name": "r²SCAN on a special quasirandom cell of 128 atoms, at 0 K and without the entropy of mixing; the gap is HSE06's without spin–orbit coupling, self-consistent on one k-point, plus what a dense mesh adds in the end members, and with degenerate band edges averaged", "program": "The DFT code, and icet 4.0 for the arrangement", "known_error": "In our tests on 14 alloys of tetrahedral semiconductors, the gap (with spin–orbit coupling, where that was calculated) was on average 0.2 eV narrower than the measured one (mostly at low temperature); outside the nitrides the bowing was on average 0.1 eV off, and usually too small; and six alloys' interaction parameters lay on average 0.03 eV from those fitted to phase diagrams, usually above."}, "notes": ["A point with no name holds a band edge of an end member, and in the alloy may lie on a valley's slope.", "The distances are means over each shared site's 4 nearest atoms.", "The formation energy is relative to hcp Mg, diamond Si, diamond Ge and black P (measured enthalpies usually start from red P or else from white P, which lies higher).", "Coordinates of k are in the reciprocal axes of the conventional cell."], "structure": {"cell": {"a": 5.734, "c": 10.294}, "sites": [["Mg", "4a", 0, 0, 0], [{"Si": 0.75, "Ge": 0.25}, "4b", 0, 0, 0.5], ["P", "8d", 0.2896, 0.25, 0.125]], "relaxed_in": "r²SCAN", "starting_structure": "one between the relaxed MgSiP2 and MgGeP2, both begun in the structure of MgSiP2, which is a calculated one from the Open Quantum Materials Database"}, "values": {"band_gap_eV": 2.01, "band_gap_with_spin_orbit_eV": 2.01, "gap_type": "direct", "valence_top_at": "Γ", "conduction_bottom_at": "Γ", "gaps_to_the_conduction_edge_at_other_points_eV": {"near k = (0.1, 0, 1)": 2.37}, "bowing_at_this_x_eV": 0.08, "end_members_gaps_in_this_structure_eV": {"MgSiP2": 2.0, "MgGeP2": 2.11}, "mixing_energy_meV_per_atom": 0.6, "interaction_parameter_eV_per_shared_site": 0.014, "formation_energy_eV_per_atom": -0.495, "density_g_per_cm3": 2.46, "volume_Å3_per_atom": 21.15, "volume_above_vegards_law_percent": 0.0, "mean_nearest_neighbour_distances_Å": {"Si–P": 2.26, "Ge–P": 2.33}}, "ground_state": {"method": "r²SCAN", "program": "dft", "energy_above_hull_meV_per_atom": 1}, "notes_on_the_results": {"notes": ["The structure is the supercell's average, in MgSiP2's symmetry, and the atoms lie up to 0.09 Å from its sites. A learned potential took the relaxation's first steps, and DFT finished it."]}, "run_times": {"this_property": ["r²SCAN single point, 2 runs (8 atoms): 9 s (245 k-points) and 12 s (75 k-points, spin-polarised) on 4 vCPUs (Intel Xeon).", "r²SCAN relaxation (8 atoms, 75 k-points, 5 steps): 9 s on 4 vCPUs (Intel Xeon 6975P-C).", "r²SCAN single point with band energies, 2 runs (8 atoms, 75 k-points): 7 s (bands at 3 k-points) and 12 s (bands at 59 k-points) on 4 vCPUs (Intel Xeon).", "The learned potential PET-MAD, first guess at the structure, which DFT may not use (8 atoms): 14 s on 4 vCPUs (AMD EPYC).", "r²SCAN single point, 4 runs (8 atoms): from 8 s (245 k-points) to 11 s (128 k-points) on 4 vCPUs, summing to 38 s.", "r²SCAN relaxation (8 atoms, 75 k-points, 5 steps): 9 s on 4 vCPUs (Intel Xeon).", "r²SCAN relaxation (128 atoms, 2×2×2 k-mesh, 4 steps): 1.8 min on 16 vCPUs (Intel Xeon).", "r²SCAN single point with band energies, 4 runs (8 atoms): from 6 s (75 k-points, bands at 11 k-points) to 8 s (75 k-points, bands at 38 k-points) on 4 vCPUs, summing to 28 s.", "r²SCAN single point with band energies (128 atoms, 1 k-point, bands at 9 k-points): 53 s on 16 vCPUs (AMD EPYC).", "The learned potential PET-MAD, relaxations of the shaken end members, with the choice of their supercell (128 atoms): 50 s on 4 vCPUs (Intel Xeon).", "HSE06 single point with band energies, 4 runs (8 atoms, bands at 5 k-points): from 13 s (75 k-points) to 18 s (16 k-points) on 16 vCPUs, summing to 59 s.", "icet and the learned potential PET-MAD, search for a special quasirandom structure, and its relaxation to start DFT from (128 atoms): 31 s on 4 vCPUs (Intel Xeon).", "r²SCAN+SOC single point with band energies, 2 runs (8 atoms, 16 k-points, bands at 5 k-points): 10 to 15 s each on 4 vCPUs.", "HSE06 single point with unfolded bands (128 atoms, 1 k-point, bands at 3 k-points): 22 min on 32 vCPUs (Intel Xeon).", "Together these used 13 vCPU-hours.", "Its runs, timed or not, include those on its pure end members."]}}